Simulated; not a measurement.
{"formula": "YMg5In6", "space_group": "Immm", "property": "relaxed structure and formation energy", "method": {"name": "r²SCAN", "program": "dft", "known_error": "On alloys and other crystals with few anions or none in our tests, it missed measured formation enthalpies by 0.05 eV per atom and volumes by 1.5% on average. Its competing phases and elements may have used any of our builds. Put on one zero, their energies agreed within 0.13 meV per atom in nine of ten, but about one magnetic run in fifty ended in another state."}, "notes": ["A learned potential took the relaxation's first steps, and DFT finished it. No distortion of lower symmetry was looked for, except any that an order of spins or orbitals brings, so the crystal may be unstable against one.", "The hull is built from a list of measured and predicted phases of these elements, in the same method. Most of those were relaxed by a learned potential and then loosely by DFT, which in a few left the potential's cell as it was.", "In our tests the cohesive energies of 22 transition metals missed by 0.4 eV per atom on average, and a compound carries its elements' errors in proportion.", "The states at the Fermi level are averaged over about 0.1 eV.", "A label such as Mg1 counts that element's sites, in the structure's order.", "The formation energy is relative to hcp Y (ferromagnetic in r²SCAN, unlike the real metal; the moments lower that metal by about 40 meV per Y atom), hcp Mg and tetragonal In.", "Our list of phases has no other structure of this formula, so none was compared."], "structure": {"cell": {"a": 4.573, "b": 8.754, "c": 13.934}, "sites": [["Y", "2a", 0, 0, 0], ["Mg", "2d", 0.5, 0, 0.5], ["Mg", "4i", 0, 0, 0.332], ["Mg", "4j", 0.5, 0, 0.1727], ["In", "4h", 0, 0.2451, 0.5], ["In", "8l", 0, 0.2505, 0.1696]], "relaxed_in": "r²SCAN", "before_relaxation": {"source": "a calculated one from the Alexandria database", "space_group": "Immm", "cell": {"a": 4.627, "b": 8.766, "c": 14.089}, "sites": [["Y", "2a", 0, 0, 0], ["Mg", "2d", 0.5, 0, 0.5], ["Mg", "4i", 0, 0, 0.3324], ["Mg", "4j", 0.5, 0, 0.1718], ["In", "4h", 0, 0.2455, 0.5], ["In", "8l", 0, 0.2496, 0.1693]]}}, "values": {"formation_energy_eV_per_atom": -0.234, "energy_above_hull_meV_per_atom": 29, "cohesive_energy_eV_per_atom": 2.49, "band_gap_eV": 0.0, "states_at_fermi_level_per_eV_per_atom": 0.39, "unenhanced_sommerfeld_coefficient_mJ_per_K2_per_mol_of_atoms": 0.93, "density_g_per_cm3": 5.35, "volume_Å3_per_atom": 23.24, "magnetic_order": "none", "dimensions_of_bonding": 3, "is_polar": false, "nearest_neighbours_Å": {"Mg–In": 3.1, "Y–In": 3.2}, "neighbours": {"Y": "8 In (4 at 3.20 and 4 at 3.22 Å) and 4 Mg at 3.32 Å [cuboctahedron]", "Mg1": "8 In (4 at 3.14 and 4 at 3.22 Å) and 4 Mg at 3.27 Å [cuboctahedron]", "Mg2": "8 In (2 at 3.15, 4 at 3.16 and 2 at 3.17 Å) and 4 Mg (2 at 3.19 and 2 at 3.27 Å) [cuboctahedron]", "Mg3": "8 In (2 at 3.10, 4 at 3.17 and 2 at 3.28 Å), 2 Mg at 3.19 Å and 2 Y at 3.32 Å [cuboctahedron]", "In1": "6 Mg (2 at 3.14, 2 at 3.17 and 2 at 3.28 Å), 2 Y at 3.20 Å and 4 In at 3.29 Å [cuboctahedron]", "In2": "7 Mg at 3.10 to 3.22 Å, 4 In (2 at 3.20 and 2 at 3.29 Å) and 1 Y at 3.22 Å [cuboctahedron]"}, "lowest_mixture_of_other_formulas": [{"formula": "Mg2In", "space_group": "P-62m", "share_of_atoms": 0.5, "formation_energy_eV_per_atom": -0.13, "structure_is_from": "the Materials Project"}, {"formula": "YIn3", "space_group": "Pm-3m", "share_of_atoms": 0.333, "formation_energy_eV_per_atom": -0.528, "structure_is_from": "the Materials Project"}, {"formula": "MgIn", "space_group": "P4/mmm", "share_of_atoms": 0.167, "formation_energy_eV_per_atom": -0.136, "structure_is_from": "the Materials Project"}], "energy_above_that_mixture_meV_per_atom": 29}, "notes_on_the_results": {"notes": ["The relaxed crystal is itself among the listed phases, one from Alexandria.", "No moments survive from a start with parallel spins."]}, "run_times": {"relaxation_and_ground_state": ["The learned potential PET-MAD, first guess at the structure, which DFT may not use (12 atoms): 13 s on 4 vCPUs (AMD EPYC).", "r²SCAN single point, 3 runs (12 atoms): from 13 s (45 k-points, spin-polarised) to 24 s (135 k-points, spin-polarised, light settings) on 4 vCPUs (AMD EPYC), summing to 51 s.", "r²SCAN single point (12 atoms, 324 k-points): 8 s on 16 vCPUs (AMD EPYC).", "r²SCAN relaxation, 2 runs (12 atoms): 11 s (135 k-points, 5 steps) and 14 s (324 k-points, 4 steps) on 16 vCPUs (AMD EPYC).", "r²SCAN single point with band energies (12 atoms, 189 k-points, bands at 135 k-points): 14 s on 16 vCPUs (AMD EPYC).", "Together these used 17 vCPU-minutes."]}}